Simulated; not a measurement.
{"formula": "CuMoF6", "space_group": "P-1", "property": "a calculation that gave no result", "of": {"calculation": "a fit to the energies of spin orders", "settings": {"transition": "Curie"}}, "method": {"name": "a fit to the energies of spin orders, for the crystal as relaxed in r²SCAN+U (U = 2.7 eV on Mo)", "program": "The DFT code for the ground state"}, "notes": ["The remaining notes are on the crystal's structure and ground state.", "The gap in r²SCAN+U may be too narrow, but a U on Mo or W can also open a gap in a crystal that is really a metal.", "r²SCAN+U can choose the wrong magnetic order, or give one to a crystal that really has none."], "structure": {"cell": {"a": 4.938, "b": 5.077, "c": 5.443, "alpha": 62.46, "beta": 88.78, "gamma": 61.71}, "sites": [["Cu", "1a", 0, 0, 0], ["Mo", "1f", 0.5, 0, 0.5], ["F", "2i", 0.1234, 0.1226, 0.2601], ["F", "2i", 0.2404, 0.1438, 0.7559], ["F", "2i", 0.4114, 0.4668, 0.2615]], "relaxed_in": "r²SCAN+U (U = 2.7 eV on Mo)", "starting_structure": "a calculated one from the Materials Project"}, "ground_state": {"method": "r²SCAN+U", "program": "dft", "energy_above_hull_meV_per_atom": 0, "magnetic_order": "ferrimagnetic"}, "notes_on_the_results": {"notes": ["The calculation in r²SCAN+U (U = 2.7 eV on Mo) gave no ordering temperature. The couplings were to be fitted to the energies of collinear orders. 15 runs were made, in cells of up to 32 atoms, of which 8 are left out, for moments that changed their sizes or directions. The k-meshes have 54 to 180 points. That leaves too few to fix the couplings, so there are no values. Spins that turn over or change size with their order don't follow a Heisenberg model."]}, "run_times": {"this_calculation": ["r²SCAN+U single point, 2 runs (8 atoms, 180 k-points, spin-polarised): 1.7 to 2.0 min each on 4 vCPUs (Intel Xeon).", "r²SCAN+U single point, 13 runs (spin-polarised): from 10 s (16 atoms, 90 k-points) to 58 s (16 atoms, 96 k-points) on 16 vCPUs, summing to 5.9 min.", "Together these used 1.8 vCPU-hours."]}}